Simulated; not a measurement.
{"formula": "Y4Ni2Ru", "space_group": "C2/m", "property": "optical response and colour of a metal", "method": {"name": "r²SCAN", "program": "dft", "known_error": "In our tests on 21 metals, its reflectance near 633 nm missed the measured one by 4 percentage points in the median, but by 19 to 28 in copper, TiN and AuAl₂, and in an earlier test by 38 in VN."}, "notes": ["The spectrum is that of independent particles, without local fields or spin–orbit coupling. The free electrons' damping isn't calculated, but taken as 0.1 eV. The transitions between bands are smeared by 0.1 eV, and their lifetimes, which would smooth peaks and dips, are left out.", "A reflectance is a flat surface's at normal incidence, and the colour is that of its mirror reflection in daylight. They and ε are means over polarisations. The film is free-standing and has that mean ε, and the sunlight is AM1.5G. The sphere is far smaller than the wavelength, and a value for a range is a mean over photon energy.", "The lowest plasmon is taken as the first energy at which ε₁ rises through zero with an ε₂ under 2, or under 5 if that zero is sharp. The strongest peak of energy loss can lie far higher. Over 8 eV ε₁ often grazes zero, so the plasmon can be many eV wide, and another zero could have counted. Its energy hasn't been tested against measurement."], "structure": {"cell": {"a": 10.739, "b": 4.237, "c": 8.496, "beta": 125.87}, "sites": [["Y", "4i", 0.082, 0, 0.3702], ["Y", "4i", 0.3094, 0, 0.9047], ["Ni", "4i", 0.3659, 0, 0.3623], ["Ru", "2a", 0, 0, 0]], "relaxed_in": "r²SCAN", "starting_structure": "a calculated one from the Alexandria database"}, "values": {"unscreened_plasma_energy_of_free_electrons_eV": 3.29, "least_unscreened_plasma_energy_over_polarisations_eV": 2.67, "polarisation_of_plasmon_and_onset": "in the direction in which the crystal conducts best", "lowest_plasmon_eV": 13.17, "interband_onset_eV": null, "reflectance_percent": {"450 nm": 53, "550 nm": 51, "633 nm": 51, "650 nm": 51}, "permittivity_at_633_nm": {"ε1": 1.9, "ε2": 18}, "interband_ε2": {"0.5 eV": 55, "0.75 eV": 43, "1 eV": 33, "1.25 eV": 24, "1.5 eV": 19, "2 eV": 18, "3 eV": 13, "5 eV": 6.1}, "colour_CIELAB": {"L*": 77, "a*": -1, "b*": -1, "C*": 1}, "sunlight_absorbed_by_an_opaque_piece_percent": 44, "daylight_through_a_10_nm_film_percent": 25, "width_of_hyperbolic_range_eV": 0.0, "absorption_of_a_small_sphere_in_water_um2_per_um3": {"400 to 700 nm": 15, "700 to 1350 nm": 6.4}, "mean_interband_ε2_from_800_to_2500_nm": 33}, "ground_state": {"method": "r²SCAN", "program": "dft", "energy_above_hull_meV_per_atom": 91, "magnetic_order": "none"}, "notes_on_the_results": {"notes": ["The free electrons' plasma energy is 3.29 eV (3.9 along b, 3.1 nearly perpendicular to the ab plane and 2.7 at 3° from a). The plasmon is given for light polarised in the direction in which the crystal conducts best. That polarisation's ε₁ first rises through zero at 1.48 eV, but with an ε₂ of 15 that is too damped to count as a plasmon. The lowest zero that is sharp, or has little loss, is the plasmon at 13.17 eV.", "For light polarised in the direction in which the crystal conducts best, the ε₂ of the transitions between bands is already over 1 at 0.3 eV, the lowest energy that is looked at, so no onset is given. A clear window, in which it stays under 1 just above the plasmon, is looked for only where the plasmon lies under 5 eV.", "At 633 nm, by axis, ε is −4.5 + 20i at 51° from a, 4.8 + 16i along b and 5.4 + 19i at 15° from c. Depending on the polarisation, the reflectance runs from 46 to 58%, a contrast of 12 points.", "The absorption of a small sphere of it in water has no strong, clear peak between 0.5 and 5 eV, but rises to 86 μm² per μm³ by 5 eV. The sphere's plasmon needs ε₁ near −3.5 and a small ε₂.", "From 1.12 eV to 2.71 eV, ε₁ is negative for one polarisation and positive for another, and that is the widest of several such stretches. But to count as hyperbolic it has to be larger in size than ε₂ in both, and no such range is 0.05 eV wide. Within that stretch it comes nearest at 1.62 eV, where ε is −7.1 + 22i at 46° from a and 5.3 + 16i at 10° from c."]}, "run_times": {"this_property": ["r²SCAN single point with independent-particle optics (7 atoms, 384 k-points, 96-point k-mesh for the optics, 130 bands, k·p interpolation between the k-points): 80 s on 4 vCPUs (AMD EPYC)."]}}